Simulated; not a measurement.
{"formula": "Dy2OS2", "space_group": "Pnma", "property": "electronic permittivity and Born charges", "method": {"name": "HSE06 perturbation theory, with the ions held, on the structure from r²SCAN", "program": "our DFT code", "known_error": "In our tests of HSE06 on 19 crystals without moments, the electronic permittivity was typically 2% from the measured one, and at worst 35% too low, but no tested crystal had 4f in the core."}, "notes": ["The indices and the reflectance, at normal incidence, hold well below the gap and above the vibrations, and the polarisability is by Clausius and Mossotti's relation. A single permittivity is a mean over directions, and the single index and the reflectance follow from the mean electronic permittivity. The principal indices are listed lowest first, and the birefringence is their spread.", "Tensors have x along a and y in the plane of a and b, and a Born tensor is that of the atom at its site's listed position, with a row for each direction of the field. An element's sites are numbered in the structure's order.", "The structure's stability wasn't tested in HSE06.", "The remaining notes are on the crystal's structure and ground state.", "Dy is calculated as trivalent, with its 4f electrons held in the core, so their moment and levels are left out. Its PAW file is pslibrary's, regenerated with an added f projector that was set by agreement with VASP.", "The gap in r²SCAN is usually too narrow, but the 4f levels that are left out, above all Pr's and Tb's, can really lie inside a wide gap, and make the real one narrower still."], "caution": "Some of these results are doubtful; see the notes after them.", "values": {"electronic_permittivity": 5.36, "refractive_index": 2.31, "principal_refractive_indices": [2.227, 2.346, 2.367], "birefringence": 0.14, "reflectance_below_the_gap": 0.157, "electronic_polarisability_Å3_per_formula_unit": 14.0, "electronic_permittivity_tensor": [[4.96, 0, 0], [0, 5.6, 0], [0, 0, 5.5]], "born_charges_e": [{"site": "Dy1", "mean": 4.0, "tensor": [[3.48, 0, -0.18], [0, 4.29, 0], [-0.13, 0, 4.22]]}, {"site": "Dy2", "mean": 3.9, "tensor": [[3.79, 0, -0.03], [0, 4.14, 0], [-0.19, 0, 3.77]]}, {"site": "O", "mean": -2.92, "tensor": [[-3.04, 0, 0.07], [0, -2.95, 0], [0.15, 0, -2.78]]}, {"site": "S1", "mean": -2.53, "tensor": [[-2.3, 0, 0.32], [0, -2.72, 0], [0.23, 0, -2.57]]}, {"site": "S2", "mean": -2.44, "tensor": [[-1.92, 0, 0.3], [0, -2.76, 0], [0.44, 0, -2.64]]}]}, "structure": {"cell": {"a": 15.536, "b": 3.796, "c": 6.727}, "sites": [["Dy", "4c", 0.0408, 0.25, 0.2054], ["Dy", "4c", 0.1645, 0.25, 0.7557], ["O", "4c", 0.0307, 0.25, 0.8689], ["S", "4c", 0.3187, 0.25, 0.5454], ["S", "4c", 0.4004, 0.25, 0.0133]], "relaxed_in": "r²SCAN", "starting_structure": "a measured one from the Crystallography Open Database"}, "ground_state": {"method": "r²SCAN", "program": "our DFT code", "energy_above_hull_meV_per_atom": 12, "magnetic_order_without_4f_moments": "none"}, "notes_on_the_results": {"notes": ["The field's k-mesh was a little too coarse. So HSE06's response is corrected by two thirds of the change that r²SCAN shows from that mesh to a converged one, since HSE06's electronic permittivity changed by about that share in our tests. Uncorrected, the mean electronic permittivity is 5.25."]}, "run_times": {"this_property": ["Our DFT code, HSE06 single point (20 atoms, 12 k-points): 97 s on 16 vCPUs (Intel Xeon).", "Our DFT code, HSE06 DFPT permittivity and Born charges with their ground state (20 atoms, 12 k-points): 31 min on 16 vCPUs (Intel Xeon).", "Our DFT code, r²SCAN DFPT permittivity and Born charges with their ground state, 2 runs (20 atoms): 60 s (12 k-points) and 9.8 min (40 k-points, 384-point k-mesh for the field's response in a reduced basis) on 16 vCPUs (Intel Xeon).", "Together these used 12 vCPU-hours."]}}